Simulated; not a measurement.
{"fragment": "SiF2", "formula": "SiF2", "face": "C49-TiSi₂(021)", "about": "Part of a network of reactions for the thermal atomic layer deposition of TiSi2 on itself. The slab was cut from the crystal at rev-vdW-DF2's lattice (a = 3.537, b = 13.585, c = 3.572 Å), and is 8.6 Å thick, with its lowest 56% of atoms held and Si outermost. In rev-vdW-DF2 it had the lowest surface energy, by only 0.1%, of 34 endings of 9 low-index faces that aren't polar, each in its smallest cell, at chemical potentials midway between those of the film's equilibria with its two neighbouring solids. In rev-vdW-DF2's tests of this slab with Cl, CO and an adatom, a finer k-mesh than the energies' moved an energy of adsorption by up to 0.010 eV (0.7%), a wider cell (where the site was the same) by 0.01 eV (0.8%), and more held layers by 0.04 eV (3.3%), where the percentages are of those energies' mean size. By rev-vdW-DF2's static energies this ending would take up more Si even at the film's Si-poor limit, so a lone fragment here binds to a face that would probably be partly covered. The solid TiSi2 of a cycle's reactions is the usual form, against which this one's static energy is -0.015 eV an atom in rev-vdW-DF2. The film is taken to be this form of the crystal, though it may grow in another, or be amorphous.", "method": "Plane-wave PAW DFT. rev-vdW-DF2 made the structures and vibrations, from starts that learned potentials proposed, and r²SCAN+rVV10, optB88-vdW and RPBE are single points on those structures. optB88-vdW is close kin to rev-vdW-DF2, so their agreement shows little, and RPBE has no dispersion, so it binds large fragments too weakly. A star marks what is adsorbed. Each fragment is alone in its cell on a clean face, where a film that grows is crowded and rough. Energies are electronic, with no zero-point energy unless they say so. The slab is Ti30Si60, with its lowest 50 atoms held, in a cell of 1.36 nm² by 25 Å, with a dipole correction. Its k-mesh is 2×2 shifted for structures and 3×3 for energies, which are extrapolated from a Gaussian smearing of 0.2 eV. Each energy had a search for lower electronic states. rev-vdW-DF2's also tested for a magnet, and the other methods have spin only where it found one. Free molecules and solids were relaxed in rev-vdW-DF2 too, in cells and meshes of their own, and each method has one cutoff for them and the slab. Atoms count as bonded within 1.22 times the sum of their covalent radii plus 0.1 Å, and hollows of different stacking aren't told apart. Wavenumbers are with the slab held still, so by the reduced mass the stretch of a bond to one of its atoms is too low, by up to about half where that atom is much the lighter.", "search": "The learned potential PET-MAD relaxed 112 starts, which were made by docking it at random sites. It then tried 64 changes to the lowest. Another learned potential relaxed 144 more starts. DFT relaxed 5 of the proposed structures.", "known_errors": ["Against 9 binding energies of H, O and small molecules on Ru, Rh and Ir, derived from measurements, the mean absolute error was 0.33 eV (29% of the mean size) in rev-vdW-DF2, 0.49 (43%) in r²SCAN+rVV10, 0.33 (29%) in optB88-vdW and 0.29 (25%) in RPBE. In rev-vdW-DF2, all of them were too strong. RPBE's error is mostly that of NH₃ and two alkanes, which it binds too weakly or not at all. In rev-vdW-DF2, 7 differences between them of over 0.2 eV (0.61 on average) were 25% off, and 100% had the right sign. So rev-vdW-DF2 missed our pass mark (0.2 eV and 25%, with differences under 50% off and 85% right in sign). Trends between faces are barely tested. No measured case had a halogen, a precursor or a large ligand, or was on Mo or a compound.", "A random 75 early fragments were searched again, about three times as hard and from another seed. In rev-vdW-DF2 that found a state over 0.1 eV lower (3% of a mean formation energy) in 6 of them, by at most 0.8 eV. The larger ones among them had had about 50 to 65 starts on PET-MAD, where later ones have 112."], "first_starts_that_became_something_else_on_PET-MAD": {"SiF* + F*": 7, "2 F* + Si*": 1}, "adsorption_energy_eV": {"reaction": "SiF2(g) → SiF2*", "rev-vdW-DF2": -1.91, "r²SCAN+rVV10": -2.39, "optB88-vdW": -1.86, "RPBE": -1.52, "range": "0.87 eV, 45% of their mean size (0.53 eV without RPBE)", "signs": "agree"}, "formation_energy_eV": {"reaction": "2 HF(g) + SiH4(g) → SiF2* + 3 H2(g)", "rev-vdW-DF2": -3.01, "r²SCAN+rVV10": -3.25, "optB88-vdW": -3.05, "RPBE": -2.41, "range": "0.84 eV, 29% of their mean size (0.24 eV without RPBE)", "signs": "agree"}, "desorption": {"about": "Whole, by detailed balance with an ideal gas, assuming that every collision sticks with no barrier, on 15 sites a nm². It may react sooner. The adsorbate's atoms vibrate harmonically on a rigid slab, with imaginary modes and those under 50 cm⁻¹ raised to that, which understates the entropy of what is loosely bound.", "°C": [200, 300, 400], "rev-vdW-DF2_zero_point_change_on_adsorbing_eV": 0.06, "free_energy_of_adsorption_at_10_Pa_eV": {"rev-vdW-DF2": [-0.61, -0.36, -0.11], "r²SCAN+rVV10": [-1.09, -0.84, -0.59], "optB88-vdW": [-0.56, -0.3, -0.05], "RPBE": [-0.22, 0.04, 0.29]}, "log10_rate_constant_per_s": {"rev-vdW-DF2": [-2.5, 0.8, 3.1], "r²SCAN+rVV10": [-7.7, -3.4, -0.5], "optB88-vdW": [-2.0, 1.3, 3.5], "RPBE": [1.7, 4.3, 6.1], "range": [9.4, 7.7, 6.6], "range_without_RPBE": [5.7, 4.7, 4.0]}}, "in_rev-vdW-DF2": {"bonded": "Si to 2 Si", "bonds_to_the_slab_Å": {"Si2–Si(s)": [2.38, 2.38]}, "own_bonds_Å": {"F1–Si2": 1.61, "Si2–F3": 1.61}, "bader_charge_e": -0.11, "bader_charges_e": {"F1": -0.87, "Si2": 1.61, "F3": -0.86}, "work_function_eV": {"clean": 4.95, "with_it": 5.16}, "largest_move_of_a_slab_atom_Å": 0.12, "wavenumbers_cm-1": "52 106 119 147 168 320 347 797 838", "poses_and_their_eV_above_it_on_the_structures_mesh": [["Si to 2 Si", 0.0], ["Si to 2 Si", 0.17], ["Si to 1 Si and 1 Ti", 0.24], ["Si to 2 Si and 1 Ti", 0.4], ["Si to 3 Si", 0.57]], "structure_Å": "F1 0.00 0.00 2.23; Si2 -0.86 -0.98 1.27; F3 -1.65 -1.89 2.34; Si(s) -2.30 0.02 -0.34; Si(s) 0.33 -2.26 -0.34"}, "run_times": ["a search for a fragment's poses with the learned potential PET-MAD (93 atoms): 367 s on 16 vCPUs (AMD EPYC).", "relaxations with a learned potential, and not DFT (93 atoms): 11 s on one shared H100.", "rev-vdW-DF2 relaxation of a slab, 6 runs (90 to 93 atoms): 52 to 180 s each on 16 vCPUs (AMD EPYC, Intel Xeon).", "rev-vdW-DF2 single point on a slab, with a search for lower electronic states, 3 runs (90 to 93 atoms): 31 to 696 s each on 16 vCPUs (AMD EPYC, Intel Xeon).", "r²SCAN+rVV10 single point on a slab, with a search for lower electronic states, 2 runs (90 to 93 atoms): 119 to 204 s each on 16 vCPUs (AMD EPYC, Intel Xeon).", "optB88-vdW single point on a slab, with a search for lower electronic states, 2 runs (90 to 93 atoms): 33 to 81 s each on 16 vCPUs (AMD EPYC, Intel Xeon).", "RPBE single point on a slab, with a search for lower electronic states, 2 runs (90 to 93 atoms): 44 to 46 s each on 16 vCPUs (AMD EPYC).", "rev-vdW-DF2 force constants of an adsorbate by finite differences in the DFT code (93 atoms): 284 s on 16 vCPUs (AMD EPYC)."]}